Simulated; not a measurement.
{"material": "amorphous SiO₂/largely crystalline HfO₂ with an oxide layer of 50% Na and 50% Tc, at 10.9×10¹⁴ cations/cm²", "family": "thinner and thicker dipole layers between amorphous silica and largely crystalline hafnia", "design": {"dopant": "Na", "codopant": "Tc", "share": 50, "cations": 12}, "added_cations_1e14_per_cm2": {"Na": 5.44, "Tc": 5.44}, "method": "Learned potentials made this structure. NEP89 quenched the two films, and PET-MAD relaxed them, and then, with every mass set to 25 u, melted the middle of the stack at 5000 K, held it at 3200 K for 4.5 ps, cooled it to 1400 K in 9 ps and then to 100 K, and relaxed it. r²SCAN at 500 eV (PAW, Γ point, dipole correction) then relaxed it for up to 12 steps, towards 0.12 eV/Å. Atoms tagged 0 stayed where the potentials put them, and those tagged 2 moved as one body. The undoped stacks' and crystalline oxides' values were calculated beforehand in the DFT code, with the same PAW files. A threshold shift is the vacuum step of a blank, which is the same stack with a layer of HfO₂, less this stack's. In trials with Tc alone, at eight cations a cell, no chain of bonds joined the silica to the hafnia in 8 of 11 cells. The shift of such a cell is that of two separate faces with the oxide between them, and not of a bonded gate stack. The blank's layer has as many cations as this one. What HSE06 adds to the blank is taken from a blank with eight. No cell was tested for whether bonds still join the silica to the hafnia.", "check_against_measurements": "At this dose the method failed its check. With La, Al and Y, mean shifts from the blank were 0.37 V off, where predicting no shift gives 0.29, though the three came out in the measured order. From the stack with no layer, which wasn't the check's zero, they were 0.20 V off. The measured values were interpolated or scaled from other doses, and the other elements and quantities are unchecked at this one. No measured shift was compared for Na. No measured shift was compared for Tc.", "limits": "There is no silicon channel, gate metal or fixed charge, and the layer was put at the interface by hand. The potentials have no explicit long-range electrostatics. PET-MAD's energies favour large dipoles more than r²SCAN's do, so it probably exaggerates differences between layers. The slab's free faces can set its gap. The melt's height is fixed by an assumed volume for each oxide, which the added thickness mostly repeats.", "note": "This is one small glass. Its step scatters from glass to glass by 0.6 to 1.2 V, depending on the layer, so only the mean of many is a prediction. A state's shares are as the DFT code divides it among the atoms, and another division would give other shares.", "zero_of_the_shifts": "The blank only adds HfO₂ to HfO₂, which should shift nothing, yet its vacuum step lies 0.41 ± 0.05 V from that of the stack with no layer, for an unknown cause. So the zero of these shifts is unsure by about that much, and those from the blank were mostly more negative than the measured ones.", "left_out_of_the_mean_because": "the gap was under 0.2 eV", "r2SCAN": {"vacuum_step_hafnia_less_silica_eV": 0.431, "slab_gap_eV": 0.047, "highest_filled_state_shares": {"Si": 0.01, "O": 0.45, "Hf": 0.01, "Tc": 0.53, "Na": 0.01}, "lowest_empty_state_shares": {"Si": 0.0, "O": 0.48, "Hf": 0.04, "Tc": 0.49, "Na": 0.0}, "threshold_shift_V": -1.171, "largest_force_left_eV_per_angstrom": 0.715, "dopants": {"Na": {"effective_coordination_number": 4.65, "oxygen_bond_angstrom": 2.381, "share_of_its_oxygens_on_Si": 0.25, "share_of_its_oxygens_on_Hf": 0.46}, "Tc": {"effective_coordination_number": 3.96, "oxygen_bond_angstrom": 1.748, "share_of_its_oxygens_on_Si": 0.16, "share_of_its_oxygens_on_Hf": 0.36}}, "Si_O_Si_bridges": 45, "oxygens_on_one_Si": 6, "O_O_bonds": 1}, "structure_from_the_learned_potentials": {"cell_angstrom": [10.5, 10.5, 33.0], "elements": "Si O O Si Si Si Si O O Si Si O Si O O O O O O Si O O Si O O O O Si O Si O Si O O O O O O Si O O O Si O Si O Si Si O Si O Si Si O O Si O O O O O O O Si O Si O O O O O O O O O O Hf O O O O O O Hf Hf O Hf Hf Hf Hf O Hf O O Hf Hf Hf O O O O O O Hf Hf O O O O O O O Hf O O Hf O O O O O Hf O Hf O O O O O O O Hf O Hf O Hf Hf O O O Hf O Hf Hf Tc O O Tc Na O O O Tc O Na O O O O Tc O O Na Tc O O O Tc O Na Na O O O O O Na O O O", "tags": "111001111100101010001101100110101000101010111000011100101001101101110101111211211211111112111211211121221121112122111221211122121221121121112211111111111111111111111111111111111111", "positions_angstrom": [[0.114, 1.015, 12.779], [3.432, 2.619, 13.134], [3.216, 8.22, 11.596], [3.596, 3.694, 6.626], [5.059, 10.08, 8.446], [5.373, 5.181, 11.947], [4.413, 3.803, 13.636], [8.229, 3.626, 10.757], [3.965, 0.254, 12.062], [1.857, 7.338, 11.55], [6.963, 6.134, 8.214], [6.933, 4.547, 8.504], [9.784, 9.217, 10.974], [4.485, 0.013, 5.236], [4.091, 5.318, 12.991], [4.47, 0.942, 7.75], [1.521, 1.237, 11.985], [0.477, 1.61, 7.893], [4.698, 9.013, 7.298], [1.615, 8.083, 7.085], [5.864, 3.804, 12.762], [10.231, 5.836, 9.345], [4.222, 6.594, 6.579], [0.199, 4.295, 11.433], [4.775, 4.83, 10.481], [10.227, 4.294, 7.235], [6.672, 10.283, 8.613], [4.303, 9.377, 11.273], [1.962, 9.139, 15.722], [5.058, 1.201, 6.233], [8.769, 4.742, 13.194], [3.952, 9.093, 5.834], [9.868, 10.18, 9.669], [4.401, 7.62, 5.298], [2.312, 8.982, 5.876], [0.42, 6.954, 7.013], [4.6, 3.8, 15.199], [8.428, 6.353, 7.511], [4.466, 3.406, 9.7], [5.656, 6.439, 7.321], [0.574, 8.222, 11.081], [4.059, 3.789, 8.174], [0.516, 9.718, 15.164], [3.419, 2.447, 10.516], [7.32, 3.272, 9.466], [4.502, 2.638, 5.782], [7.608, 0.792, 7.714], [0.862, 3.185, 7.71], [8.03, 2.126, 8.585], [6.901, 7.689, 10.986], [9.806, 10.232, 12.223], [0.85, 4.954, 10.136], [9.959, 5.845, 7.752], [2.048, 3.235, 6.61], [8.427, 8.267, 11.22], [10.395, 0.1, 8.147], [6.821, 7.164, 9.471], [1.39, 3.783, 9.137], [3.802, 5.15, 5.978], [4.18, 9.736, 9.716], [10.11, 9.855, 16.544], [8.996, 0.065, 7.285], [9.765, 3.125, 18.064], [3.093, 1.636, 11.89], [0.916, 9.347, 7.886], [9.271, 3.783, 12.059], [5.877, 2.615, 9.83], [5.828, 8.827, 11.453], [6.688, 1.162, 6.398], [1.986, 6.031, 10.6], [2.917, 7.122, 7.494], [6.476, 6.382, 11.913], [1.849, 9.807, 21.197], [9.57, 2.142, 22.836], [1.895, 1.896, 20.713], [6.725, 0.372, 27.764], [7.941, 1.984, 21.615], [0.991, 7.811, 18.311], [8.655, 6.148, 26.124], [7.807, 8.361, 15.385], [7.093, 2.647, 19.962], [9.919, 4.108, 25.383], [4.455, 8.282, 21.801], [8.061, 8.522, 22.174], [6.303, 4.484, 20.379], [4.353, 0.909, 21.423], [2.748, 8.768, 22.778], [5.125, 6.551, 22.885], [0.196, 2.506, 24.435], [5.252, 5.949, 26.634], [3.669, 7.48, 24.201], [5.554, 2.467, 24.874], [1.502, 10.465, 18.542], [3.565, 9.54, 26.592], [5.644, 10.494, 22.909], [10.324, 6.116, 24.805], [7.591, 7.727, 25.418], [3.789, 10.156, 23.851], [10.108, 5.078, 20.04], [9.643, 7.466, 21.175], [6.637, 4.95, 27.608], [3.808, 1.461, 18.349], [0.357, 7.649, 25.888], [5.485, 9.991, 26.574], [0.377, 0.658, 21.818], [8.99, 7.589, 23.882], [7.399, 2.815, 25.674], [6.118, 6.31, 24.765], [6.452, 1.872, 22.996], [3.858, 4.905, 22.961], [1.977, 2.612, 25.509], [0.037, 5.525, 22.782], [2.729, 0.683, 25.337], [6.05, 8.019, 26.744], [7.975, 0.823, 17.784], [0.613, 3.267, 19.721], [1.956, 4.485, 20.788], [6.37, 0.404, 24.957], [4.611, 4.235, 25.611], [6.635, 8.718, 23.619], [3.498, 6.68, 27.136], [2.862, 4.213, 24.599], [1.284, 0.736, 23.606], [3.322, 4.943, 19.254], [8.533, 9.406, 26.035], [9.877, 0.94, 25.479], [6.746, 7.245, 21.377], [8.889, 2.536, 27.713], [3.833, 6.693, 18.434], [1.825, 5.774, 25.102], [4.445, 1.426, 26.16], [3.222, 0.23, 19.956], [7.67, 4.241, 21.985], [8.167, 1.064, 26.595], [1.25, 6.093, 15.79], [10.242, 9.419, 24.701], [8.291, 4.191, 26.809], [7.2, 10.353, 21.48], [1.08, 8.143, 23.581], [3.921, 2.368, 23.701], [2.448, 7.807, 25.892], [1.443, 9.738, 25.64], [3.252, 3.033, 21.884], [5.289, 7.458, 19.705], [4.064, 2.418, 16.854], [1.593, 3.425, 23.148], [1.646, 6.752, 13.066], [0.344, 6.201, 21.216], [9.02, 6.934, 13.444], [4.397, 3.965, 17.698], [2.585, 2.211, 16.035], [4.589, 5.912, 20.784], [7.495, 7.419, 16.761], [0.184, 8.393, 14.286], [4.667, 5.753, 16.317], [6.288, 4.549, 22.476], [5.278, 1.451, 16.168], [7.03, 3.399, 17.223], [8.899, 2.318, 15.615], [0.236, 9.307, 18.199], [1.812, 3.903, 18.301], [9.654, 2.291, 12.666], [6.247, 0.513, 19.224], [1.834, 7.344, 14.822], [0.458, 0.599, 14.342], [6.536, 5.902, 19.049], [9.786, 1.719, 20.423], [8.381, 2.385, 17.239], [9.589, 9.492, 19.424], [7.293, 3.943, 14.654], [0.781, 3.727, 16.256], [1.822, 7.039, 21.029], [6.986, 5.915, 16.097], [8.979, 7.31, 17.584], [4.453, 9.367, 19.292], [3.567, 7.414, 14.964], [3.879, 8.812, 17.063], [6.251, 8.228, 17.722], [4.438, 3.515, 20.289], [9.582, 9.891, 22.698]]}, "structure_after_r2SCAN": {"cell_angstrom": [10.5, 10.5, 33.0], "elements": "Si O O Si Si Si Si O O Si Si O Si O O O O O O Si O O Si O O O O Si O Si O Si O O O O O O Si O O O Si O Si O Si Si O Si O Si Si O O Si O O O O O O O Si O Si O O O O O O O O O O Hf O O O O O O Hf Hf O Hf Hf Hf Hf O Hf O O Hf Hf Hf O O O O O O Hf Hf O O O O O O O Hf O O Hf O O O O O Hf O Hf O O O O O O O Hf O Hf O Hf Hf O O O Hf O Hf Hf Tc O O Tc Na O O O Tc O Na O O O O Tc O O Na Tc O O O Tc O Na Na O O O O O Na O O O", "tags": "111001111100101010001101100110101000101010111000011100101001101101110101111211211211111112111211211121221121112122111221211122121221121121112211111111111111111111111111111111111111", "positions_angstrom": [[0.121, 1.043, 12.755], [3.472, 2.689, 13.155], [3.188, 8.264, 11.599], [3.596, 3.694, 6.626], [5.059, 10.08, 8.446], [5.338, 5.256, 11.914], [4.374, 3.95, 13.645], [8.227, 3.665, 10.73], [3.974, 0.301, 12.053], [1.826, 7.383, 11.533], [6.963, 6.134, 8.214], [6.933, 4.547, 8.504], [9.789, 9.239, 10.942], [4.485, 0.013, 5.236], [4.007, 5.405, 12.885], [4.47, 0.942, 7.75], [1.543, 1.301, 12.001], [0.477, 1.61, 7.893], [4.698, 9.013, 7.298], [1.615, 8.083, 7.085], [5.836, 3.932, 12.783], [10.24, 5.837, 9.34], [4.222, 6.594, 6.579], [0.197, 4.312, 11.431], [4.807, 4.871, 10.43], [10.227, 4.294, 7.235], [6.672, 10.283, 8.613], [4.282, 9.416, 11.268], [1.767, 9.217, 15.673], [5.058, 1.201, 6.233], [8.776, 4.734, 13.182], [3.952, 9.093, 5.834], [9.852, 10.228, 9.657], [4.401, 7.62, 5.298], [2.312, 8.982, 5.876], [0.42, 6.954, 7.013], [4.558, 4.066, 15.204], [8.428, 6.353, 7.511], [4.476, 3.43, 9.703], [5.656, 6.439, 7.321], [0.574, 8.246, 10.941], [4.059, 3.789, 8.174], [0.297, 9.869, 15.257], [3.427, 2.501, 10.538], [7.318, 3.276, 9.462], [4.502, 2.638, 5.782], [7.608, 0.792, 7.714], [0.862, 3.185, 7.71], [8.03, 2.126, 8.585], [6.891, 7.734, 10.964], [9.877, 10.22, 12.202], [0.86, 4.964, 10.14], [9.959, 5.845, 7.752], [2.048, 3.235, 6.61], [8.42, 8.31, 11.192], [10.395, 0.1, 8.147], [6.824, 7.182, 9.453], [1.39, 3.783, 9.137], [3.802, 5.15, 5.978], [4.157, 9.751, 9.703], [10.007, 10.224, 16.624], [8.996, 0.065, 7.285], [9.747, 2.83, 17.686], [3.114, 1.7, 11.924], [0.916, 9.347, 7.886], [9.262, 3.784, 12.034], [5.878, 2.621, 9.833], [5.813, 8.872, 11.415], [6.688, 1.162, 6.398], [1.986, 6.046, 10.621], [2.917, 7.122, 7.494], [6.458, 6.442, 11.891], [1.53, 9.999, 21.165], [9.1, 2.2, 22.775], [1.486, 2.042, 20.532], [6.295, 0.515, 27.667], [7.488, 2.189, 21.556], [0.447, 7.765, 18.347], [8.225, 6.291, 26.027], [7.357, 9.406, 15.444], [6.621, 2.854, 19.907], [9.489, 4.251, 25.285], [4.053, 8.432, 21.744], [7.649, 8.668, 22.101], [5.884, 4.684, 20.33], [3.934, 1.126, 21.373], [2.316, 8.892, 22.693], [4.691, 6.676, 22.833], [-0.239, 2.632, 24.322], [4.823, 6.091, 26.536], [3.264, 7.609, 24.127], [5.118, 2.633, 24.791], [1.462, 10.266, 18.402], [3.136, 9.682, 26.495], [5.216, 10.658, 22.831], [9.899, 6.266, 24.708], [7.162, 7.869, 25.32], [3.36, 10.291, 23.753], [9.684, 5.172, 19.864], [9.183, 7.516, 21.024], [6.207, 5.092, 27.51], [3.555, 1.65, 18.293], [-0.073, 7.792, 25.79], [5.055, 10.134, 26.476], [-0.09, 0.773, 21.63], [8.565, 7.707, 23.774], [6.969, 2.958, 25.577], [5.703, 6.443, 24.676], [5.999, 2.05, 22.927], [3.428, 5.02, 22.883], [1.547, 2.754, 25.411], [-0.371, 5.626, 22.648], [2.299, 0.826, 25.239], [5.621, 8.162, 26.647], [7.548, 0.945, 17.766], [0.244, 3.402, 19.538], [1.493, 4.673, 20.678], [5.94, 0.547, 24.859], [4.181, 4.378, 25.513], [6.232, 8.868, 23.532], [3.069, 6.823, 27.038], [2.421, 4.352, 24.517], [0.83, 0.88, 23.469], [2.914, 5.145, 19.211], [8.104, 9.548, 25.938], [9.448, 1.083, 25.382], [6.353, 7.363, 21.301], [8.46, 2.678, 27.616], [3.406, 6.919, 18.439], [1.396, 5.917, 25.004], [4.016, 1.569, 26.063], [2.853, 0.372, 19.867], [7.242, 4.418, 21.957], [7.737, 1.207, 26.497], [0.895, 6.171, 15.723], [9.82, 9.576, 24.607], [7.861, 4.334, 26.712], [6.797, 10.531, 21.428], [0.672, 8.249, 23.522], [3.469, 2.5, 23.642], [2.019, 7.95, 25.794], [1.014, 9.881, 25.543], [2.831, 3.142, 21.809], [4.882, 7.636, 19.702], [3.912, 2.632, 16.856], [1.159, 3.558, 23.034], [1.413, 6.945, 13.048], [-0.09, 6.287, 21.082], [9.136, 6.89, 13.336], [4.191, 4.169, 17.702], [2.525, 2.428, 15.894], [4.174, 6.09, 20.764], [7.217, 8.195, 16.6], [-0.167, 8.504, 14.478], [4.9, 6.0, 16.579], [5.858, 4.697, 22.434], [5.236, 1.773, 16.246], [7.157, 3.699, 17.121], [8.408, 2.084, 15.346], [-0.106, 9.351, 18.304], [1.521, 4.088, 18.171], [9.625, 2.276, 12.561], [5.831, 0.784, 19.209], [1.558, 7.444, 14.854], [0.405, 0.689, 14.324], [6.042, 6.078, 18.948], [9.35, 2.077, 20.37], [8.178, 2.336, 17.01], [9.66, 10.012, 19.772], [7.215, 4.226, 14.664], [0.714, 3.821, 16.089], [1.364, 7.198, 20.997], [7.221, 6.672, 15.782], [8.495, 8.341, 17.775], [4.219, 9.585, 19.298], [3.285, 7.355, 15.054], [3.371, 8.923, 17.196], [5.711, 8.399, 17.439], [4.003, 3.714, 20.241], [9.196, 9.983, 22.601]]}, "run_times": ["melt and quench of 2 cells with the learned potential PET-MAD, 64 runs (180 atoms): 3,535 to 6,091 s each on 4 vCPUs (AMD EPYC).", "r²SCAN relaxation, 128 runs (180 atoms): 208 to 1,401 s each on 16 vCPUs (AMD EPYC, Intel Xeon).", "HSE06 single point (180 atoms): 2,008 s on 16 vCPUs (AMD EPYC)."]}